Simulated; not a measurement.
{"formula": "KEuHgBi", "space_group": "F-43m", "property": "band gap", "method": {"name": "HSE06, without phonons or spin–orbit coupling", "program": "our DFT code", "known_error": "In our tests on three rock-salt chalcogenides of divalent europium, HSE06's gap was 1 to 1.5 eV narrower than the measured one, and we have no test on its other compounds."}, "notes": ["The least direct gap is taken within one spin.", "With divalent europium this gap depends on the code: VASP's is usually about 0.3 eV narrower than our DFT code's.", "Spin–orbit coupling, which is left out, may narrow or close this gap.", "In our tests on 266 insulators with bismuth, it took 0.45 eV off the gap in the median, and up to 1.7.", "HSE06's band edges were sought on its k-mesh, at points where the ground state's bands lie at or near their edges, and where its own levels pointed to a narrower gap. So a place that symmetry doesn't fix is usually taken from those bands, and is only rough.", "HSE06 with spin–orbit coupling isn't set up here for magnets.", "Coordinates of k are in the reciprocal axes of the conventional cell.", "The remaining notes are on the crystal's structure and ground state.", "r²SCAN can make the volume of a compound of divalent Eu 5% too small.", "r²SCAN puts europium's filled 4f states too high, so the real gap may be much wider than r²SCAN's.", "The ground state's two gaps alone don't show whether spin–orbit coupling has inverted the bands.", "r²SCAN+rVV10 can choose the wrong magnetic order, or give one to a crystal that really has none."], "structure": {"cell": {"a": 8.01}, "sites": [["K", "4a", 0, 0, 0], ["Eu", "4b", 0.5, 0.5, 0.5], ["Hg", "4c", 0.25, 0.25, 0.25], ["Bi", "4d", 0.75, 0.75, 0.75]], "relaxed_in": "r²SCAN+rVV10", "starting_structure": "a calculated one from the Alexandria database"}, "values": {"band_gap_eV": 0.95, "gap_type": "indirect", "valence_top_at": "L", "conduction_bottom_at": "near k = (0.4, 0.01, 0)", "least_direct_gap_eV": 1.1, "least_direct_gap_at": "L", "band_gap_with_spin_orbit_eV": null}, "ground_state": {"method": "r²SCAN+rVV10", "program": "our DFT code", "energy_above_hull_meV_per_atom": 21, "band_gap_eV": 0.32, "band_gap_with_spin_orbit_eV": 0.22, "magnetic_order": "ferromagnetic"}, "notes_on_the_results": {"notes": ["Both edges belong to the majority spin."]}, "run_times": {"this_property": ["Our DFT code, HSE06 single point with band energies (4 atoms, 4×4×4 k-mesh, bands at 4 k-points, spin-polarised): 11 s on 16 vCPUs (AMD EPYC).", "Our DFT code, PBEsol+U single point (4 atoms, 3×3×3 k-mesh, spin-polarised): 5 s on 4 vCPUs (Intel Xeon).", "Our DFT code, HSE06 single point (4 atoms, 4×4×4 k-mesh, spin-polarised): 21 s on 16 vCPUs (Intel Xeon).", "Together these used 8.9 vCPU-minutes."]}}